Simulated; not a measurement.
{"formula": "ScZrAg2", "space_group": "P4mm", "property": "orbital make-up of the electronic states", "method": {"name": "r²SCAN, with Löwdin's projections of the states", "program": "our DFT code", "known_error": "In our tests on 61 crystals, our DFT code and VASP agreed within 0.05 eV on a centre and 1 point on a share nine times in ten, but another choice of orbitals often changes a share by 10 to 60% of itself, and typically moves a centre by 0.1 eV, or by 0.3 for an early metal's d and 0.7 for a metal's p."}, "notes": ["Our DFT code projects the states on free atoms' orbitals, made orthogonal by Löwdin's method, and our own script averages over energy, so counts and shares are approximate.", "A shell's centre is the mean energy of the middle 80% of its filled states, over all its element's atoms, and its marks are the means around their 10% and 90% points. Its count includes its share of the bonds, so a formally empty shell has one too.", "Energies are from the Fermi level, and states are counted down to −12 eV, or −17 for Sc 3d and Zr 4d. A shell may have gaps between its marks, so its centre is a mean and needn't be a level. Weight in a distant band can pull a mark far out, and the centre too.", "Densities of states are of both spins, and are converged to about 5%, except beside narrow peaks and in dips. Those at the Fermi level are averaged over about 0.1 eV, so beside a steep edge they take in its tail.", "The rest of the states lies in shells that aren't named, such as most elements' outer s, or in no orbital, as between the atoms. Most metals' empty p shells aren't projected on, so their neighbours' counts and shares take in part of that weight.", "The d shell of Sc is wide enough to take in part of the neighbours' states, so its weight in the filled states and at the Fermi level can be too high."], "structure": {"cell": {"a": 3.473, "c": 6.624}, "sites": [["Sc", "1a", 0, 0, 0], ["Zr", "1b", 0.5, 0.5, 0.2914], ["Ag", "1a", 0, 0, 0.5358], ["Ag", "1b", 0.5, 0.5, 0.7643]], "relaxed_in": "r²SCAN", "starting_structure": "a calculated one from the Alexandria database"}, "values": {"filled_shells": {"Sc 3d": {"electrons_per_atom": 1.9, "centre_eV": -1.15, "lower_mark_eV": -4.3, "upper_mark_eV": -0.2}, "Zr 4d": {"electrons_per_atom": 3.2, "centre_eV": -1.25, "lower_mark_eV": -4.3, "upper_mark_eV": -0.3}, "Ag 4d": {"electrons_per_atom": 9.8, "centre_eV": -5.27, "lower_mark_eV": -6.1, "upper_mark_eV": -4.4}}, "states_at_the_fermi_level_per_eV_per_atom": 0.82, "mean_states_per_eV_per_atom_in_ranges_from_the_fermi_level": {"−1.5 to 0 eV": 0.8, "−0.3 to 0 eV": 0.7, "0 to 0.3 eV": 0.79, "0 to 1.5 eV": 0.58}, "shares_at_the_fermi_level_percent": {"Sc 3d": 35, "Zr 4d": 35, "Ag 4d": 2, "the rest": 28}, "states_at_the_fermi_level_per_eV_per_atom_of_its_element": {"Sc 3d": 1.17, "Zr 4d": 1.15, "Ag 4d": 0.03}}, "ground_state": {"method": "r²SCAN", "program": "our DFT code", "energy_above_hull_meV_per_atom": 77, "magnetic_order": "none"}, "notes_on_the_results": {"notes": ["Within 1.5 eV of the Fermi level the density of states, per eV and atom and averaged over about 0.1 eV, is highest (1.61) at the upper end of that range. Within 1.5 eV of the Fermi level it is lowest (0.32) at +0.95 eV."]}, "run_times": {"this_property": ["Our DFT code, r²SCAN single point with density of states (4 atoms, 600 k-points, 3,610-point k-mesh for the density of states): 57 s on 4 vCPUs (Intel Xeon)."]}}